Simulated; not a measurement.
{"formula": "ScCrNbO6", "space_group": "P-31c", "property": "Bader charges", "method": {"name": "r²SCAN+U (U = 1 eV on Cr), with Bader's analysis of the density", "program": "our DFT code", "known_error": "In our tests on over 100 crystals, our DFT code's and VASP's mean charges of an element differed by 0.01 e in the median, and by about 0.3 e at most, in perchlorates, where our DFT code's match a calculation with all the electrons."}, "notes": ["A Bader charge is not an oxidation state: in a salt it's usually smaller, and in an alloy it also counts how the atoms share the space.", "Our own script averages the atoms' charges, and gives any maximum of the density on a bond between two like atoms of a non-metal or metalloid to those atoms.", "The remaining notes are on the crystal's structure and ground state.", "r²SCAN+U can choose the wrong magnetic order, or give one to a crystal that really has none."], "values": {"mean_charges_e": {"Sc": 2.19, "Cr": 2.08, "Nb": 2.87, "O": -1.19}, "mean_basin_volumes_Å3": {"Sc": 8.7, "Cr": 6.7, "Nb": 8.8, "O": 12.6}}, "structure": {"cell": {"a": 5.031, "c": 9.1}, "sites": [["Sc", "2b", 0, 0, 0], ["Cr", "2c", "1/3", "2/3", 0.25], ["Nb", "2d", "2/3", "1/3", 0.25], ["O", "12i", 0.0105, 0.3538, 0.1343]], "relaxed_in": "r²SCAN+U (U = 1 eV on Cr)", "starting_structure": "a calculated one from the Alexandria database"}, "ground_state": {"method": "r²SCAN+U", "program": "our DFT code", "energy_above_hull_meV_per_atom": 104, "magnetic_order": "ferromagnetic"}, "notes_on_the_results": {"notes": ["The remaining notes are on the crystal's structure and ground state.", "In our tests on oxides of tetravalent or pentavalent Cr, so narrow a gap in r²SCAN with a U was typically a quarter of HSE06's. So it may be several times too narrow, though the only one that we could set against measurement was too wide."]}, "run_times": {"this_property": ["Our DFT code, r²SCAN+U single point with Bader charges (18 atoms, 256 k-points, spin-polarised): 17 s on 16 vCPUs (AMD EPYC)."]}}